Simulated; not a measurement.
{"formula": "K2MnBr5", "space_group": "I4mm", "property": "relaxed structure and formation energy", "method": {"name": "r²SCAN+U+rVV10 (U = 1.7 eV on Mn)", "program": "dft", "known_error": "On oxides and halides with a U in our tests, it missed measured formation enthalpies by 0.03 eV per atom and volumes by 2% on average. Its competing phases and elements may have used any of our builds. Put on one zero, their energies agreed within 0.13 meV per atom in nine of ten, but about one magnetic run in fifty ended in another state."}, "notes": ["A learned potential took the relaxation's first steps, and DFT finished it. No distortion of lower symmetry was looked for, except any that an order of spins or orbitals brings, so the crystal may be unstable against one.", "The hull is built from a list of measured and predicted phases of these elements, in the same method. Most of those were relaxed by a learned potential and then loosely by DFT, which in a few left the potential's cell as it was.", "The energies of the metals with a U, and of O₂, F₂ and Cl₂, each have a shift that is fitted to measured formation enthalpies.", "A label such as Br1 counts that element's sites, in the structure's order.", "The formation energy is relative to bcc K, Mn's fitted energy and solid Br₂.", "Our list of phases has no other structure of this formula, so none was compared.", "In our tests on five chlorides and bromides, the gap in r²SCAN with a U was up to 1.5 eV too narrow.", "r²SCAN+U+rVV10 can choose the wrong magnetic order, or give one to a crystal that really has none."], "caution": "Some of these results are doubtful; see the notes after them.", "values": {"formation_energy_eV_per_atom": -1.417, "energy_above_hull_meV_per_atom": 71, "band_gap_eV": 0.52, "gap_is_direct": false, "least_direct_gap_eV": 0.67, "density_g_per_cm3": 3.35, "volume_Å3_per_atom": 32.97, "magnetic_order": "ferromagnetic", "kind_of_order_is_decided_in_this_method": true, "net_moment_μB_per_formula_unit": 4.0, "dimensions_of_bonding": 3, "is_polar": true, "nearest_neighbours_Å": {"Mn–Br": 2.48, "K–Br": 3.5}, "neighbours": {"K": "10 Br (4 at 3.50, 4 at 3.56 and 2 at 3.86 Å)", "Mn": "5 Br at 2.48 Å [MnBr₅ square pyramid]", "Br1": "1 Mn at 2.48 Å and 4 K at 3.86 Å", "Br2": "1 Mn at 2.48 Å and 4 K (2 at 3.50 and 2 at 3.56 Å)"}, "lowest_mixture_of_other_formulas": [{"formula": "KMnBr3", "space_group": "Pnma", "share_of_atoms": 0.521, "formation_energy_eV_per_atom": -1.572, "structure_is_from": "the Materials Project"}, {"formula": "KBr3", "space_group": "Pnma", "share_of_atoms": 0.25, "formation_energy_eV_per_atom": -1.036, "structure_is_by_analogy": true}, {"formula": "K4MnBr6", "space_group": "R-3c", "share_of_atoms": 0.229, "formation_energy_eV_per_atom": -1.795, "structure_is_from": "the Materials Project"}], "energy_above_that_mixture_meV_per_atom": 71}, "structure": {"cell": {"a": 7.636, "c": 9.046}, "sites": [["K", "4b", 0, 0.5, 0], ["Mn", "2a", 0, 0, 0.2132], ["Br", "2a", 0, 0, 0.9393], ["Br", "8c", 0.2271, 0.2271, 0.2557]], "relaxed_in": "r²SCAN+U+rVV10 (U = 1.7 eV on Mn)", "before_relaxation": {"source": "a calculated one from the Alexandria database", "space_group": "I4mm", "cell": {"a": 7.712, "c": 9.546}, "sites": [["K", "4b", 0, 0.5, 0], ["Mn", "2a", 0, 0, 0.2156], ["Br", "2a", 0, 0, 0.9569], ["Br", "8c", 0.2234, 0.2234, 0.2584]]}}, "notes_on_the_results": {"notes": ["Occupations of the d shells' natural orbitals, out of 1 for each spin, with U = 1.7 eV on Mn: Mn, majority 1.00 × 3, 0.99, 0.76 and minority 0.22, 0.13, 0.06 × 2, 0.05.", "The electrons with a U may settle in several states, and this is the lowest that a search found in this cell.", "The band gap is indirect, from the zone-boundary point k = (0.5, 0, 0.5) to the zone-boundary point k = (0.5, 0.5, 0.5). Both edges of the gap belong to the majority spin. The least direct gap within one spin lies at the zone-boundary point k = (0.5, 0.5, 0). Here k is in the reciprocal axes of the conventional cell."]}, "run_times": {"relaxation_and_ground_state": ["The learned potential PET-OMat, first guess at the structure, which DFT may not use (8 atoms): 9 s on 4 vCPUs (AMD EPYC).", "r²SCAN+U+rVV10 single point, 8 runs (spin-polarised): from 11 s (8 atoms, 3×3×3 k-mesh, light settings) to 55 s (8 atoms, 6×6×6 k-mesh) on 4 vCPUs (Intel Xeon), summing to 3.0 min.", "r²SCAN+U+rVV10 single point, 5 runs (spin-polarised): from 9 s (32 atoms, 16 k-points, light settings) to 84 s (32 atoms, 64 k-points) on 16 vCPUs, summing to 3.1 min.", "r²SCAN+U+rVV10 search for the lowest filling of the orbitals, 2 runs (8 atoms, 2×2×2 k-mesh, spin-polarised, light settings): 16 to 20 s each on 4 vCPUs (Intel Xeon).", "r²SCAN+U+rVV10 relaxation, 2 runs (spin-polarised): 10 s (16 atoms, 32 k-points, 5 steps) and 13 s (8 atoms, 75 k-points, 6 steps) on 16 vCPUs.", "r²SCAN+U+rVV10 single point with band energies, 2 runs (8 atoms, 256 k-points, spin-polarised): 12 s (bands at 32 k-points) and 13 s (bands at 61 k-points) on 16 vCPUs.", "Together these used 77 vCPU-minutes."]}}